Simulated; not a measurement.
{"formula": "Ca2Al3Ge", "space_group": "Pmm2", "property": "electric field gradients and quadrupole couplings", "method": {"name": "r²SCAN", "program": "dft", "known_error": "In our tests on 74 crystals, 83 quadrupole couplings of various elements lay typically 10% from the measured ones, and within 25% four times in five, though small ones can be far off."}, "notes": ["The gradients are for atoms at rest. Vzz is the tensor's principal value of largest size. A coupling is the size of eQVzz/h, for the isotope's tabulated quadrupole moment Q (Stone, IAEA, INDC(NDS)-0833, 2021). A site's number counts its element's sites in the structure's order."], "caution": "Some of these results are doubtful; see the notes after them.", "values": {"sites": {"Ca1": {"Vzz_1e21_V_per_m2": -0.53, "asymmetry": 0.19, "isotope": "43Ca", "quadrupole_coupling_size_MHz": 0.521, "highest_NQR_line_MHz": 0.111}, "Ca2": {"Vzz_1e21_V_per_m2": -0.56, "asymmetry": 0.32, "isotope": "43Ca", "quadrupole_coupling_size_MHz": 0.555, "highest_NQR_line_MHz": 0.118}, "Al1": {"Vzz_1e21_V_per_m2": -1.38, "asymmetry": 0.38, "Vzz_axis": "along c (towards a neighbouring Al)", "isotope": "27Al", "quadrupole_coupling_size_MHz": 4.88, "highest_NQR_line_MHz": 1.43}, "Al2": {"Vzz_1e21_V_per_m2": 2.58, "asymmetry": 0.2, "Vzz_axis": "along b", "isotope": "27Al", "quadrupole_coupling_size_MHz": 9.15, "highest_NQR_line_MHz": 2.72}, "Al3": {"Vzz_1e21_V_per_m2": 2.26, "asymmetry": 0.92, "Vzz_axis": "along b", "isotope": "27Al", "quadrupole_coupling_size_MHz": 8.0, "highest_NQR_line_MHz": 2.14}, "Ge": {"Vzz_1e21_V_per_m2": -1.61, "asymmetry": 0.78, "isotope": "73Ge", "quadrupole_coupling_size_MHz": 7.65, "highest_NQR_line_MHz": 1.21}}}, "structure": {"cell": {"a": 4.331, "b": 4.451, "c": 7.494}, "sites": [["Ca", "1a", 0, 0, 0], ["Ca", "1c", 0.5, 0, 0.491], ["Al", "1b", 0, 0.5, 0.3287], ["Al", "1b", 0, 0.5, 0.6648], ["Al", "1d", 0.5, 0.5, 0.831], ["Ge", "1d", 0.5, 0.5, 0.1609]], "relaxed_in": "r²SCAN", "starting_structure": "a guess, made by putting other elements into a known structure and scaling its cell"}, "ground_state": {"method": "r²SCAN", "program": "dft", "energy_above_hull_meV_per_atom": 73, "magnetic_order": "none"}, "notes_on_the_results": {"notes": ["By Löwdin's projections, Al1's p orbital along the axis of Vzz holds 0.77 electrons, and the two across it 0.79 each on average; Al2's p orbital along the axis of Vzz holds 0.85 electrons, and the two across it 0.85 each on average; Al3's p orbital along the axis of Vzz holds 0.84 electrons, and the two across it 0.79 each on average. These counts move charge from anions to cations, so they compare only between sites with like neighbours, and to about 0.03 electron. In our tests an imbalance of under 0.2 electron followed the gradient poorly.", "At Ca1, Ca2 and Ge, a coarser mesh of k-points may change the gradient by up to a quarter, or by 0.04 × 10²¹ V/m² where it is small.", "Where the asymmetry is near 1, Vzz's sign and axis say little.", "The remaining notes are on the crystal's structure and ground state.", "Another structure of this formula, one from Alexandria in space group R-3m, lies 19 meV per atom below the crystal."]}, "run_times": {"this_property": ["r²SCAN single point with electric field gradients (6 atoms, 2,704 k-points): 25 s on 16 vCPUs (Intel Xeon).", "r²SCAN single point with electric field gradients (6 atoms, 1,200 k-points): 28 s on 4 vCPUs (Intel Xeon).", "r²SCAN single point (6 atoms, 630 k-points): 29 s on 4 vCPUs (Intel Xeon).", "Together these used 10 vCPU-minutes."]}}